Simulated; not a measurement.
{"formula": "Sc2W3O12", "space_group": "Pbcn", "property": "lattice thermal conductivity", "of": {"temperature_K": 300}, "method": {"name": "the phonons' Boltzmann equation with three-phonon, four-phonon and isotope scattering, and wave-like tunnelling between branches, on forces from r²SCAN", "program": "The DFT code, phono3py 4.13 and FourPhonon 1.3, with our own scripts for the force constants", "known_error": "In our tests near 300 K, some in PBEsol, crystals that were too anharmonic for this method or had imaginary modes came out at 0.3 to 4 times the measured value."}, "notes": ["An element's sites are numbered in the order in which the structure lists them.", "Wavevectors q are in the reciprocal axes of the conventional cell.", "The values leave out spin–orbit coupling.", "The remaining notes are on the crystal's structure and ground state.", "In a wide-gap oxide of Ti, V, Nb, Ta, Mo or W, the gap in r²SCAN is typically 0 to 15% below the measured edge of absorption, by our tests."], "caution": "Some of these results are doubtful; see the notes after them.", "values": {"conductivity_W_per_m_K": null}, "structure": {"cell": {"a": 13.365, "b": 9.621, "c": 9.718}, "sites": [["Sc", "8d", 0.119, 0.2493, 0.0342], ["W", "4c", 0, 0.9755, 0.25], ["W", "8d", 0.1444, 0.3959, 0.3809], ["O", "8d", 0.0275, 0.3216, 0.4247], ["O", "8d", 0.0604, 0.1301, 0.8742], ["O", "8d", 0.0904, 0.0828, 0.1689], ["O", "8d", 0.1397, 0.4219, 0.9081], ["O", "8d", 0.1692, 0.3634, 0.2044], ["O", "8d", 0.2392, 0.3212, 0.4853]], "relaxed_in": "r²SCAN", "starting_structure": "a measured one from the Crystallography Open Database"}, "ground_state": {"method": "r²SCAN", "program": "dft", "energy_above_hull_meV_per_atom": 0, "magnetic_order": "none"}, "notes_on_the_results": {"notes": ["The conductivity isn't settled, since the calculation gives its phonons a mean width of 16.7% of their frequencies, counting none as over 100%, which is too wide for the method, whose limit is 8%. That width may be the method's error, since the crystal has stiff bonds, with phonons up to 1028 cm⁻¹, and where such bonds swing, as in a molecular ion, this method can overstate four-phonon scattering. Without four-phonon scattering, whose calculated rates are unsure once they are so high, the mean width would be 5.4%. The fitted force constants give no imaginary phonon.", "The solution itself came to 0.76 W/(m K), as a mean over directions. That and the figures below may be far off, and count as no values. In our tests, crystals that were too anharmonic mostly came out at 0.4 to 0.9 times their measured conductivities, but CuI at 4 times. The force constants were fitted to the forces in 36 randomly displaced supercells, with Born charges found by perturbation theory with r²SCAN.", "By direction, the solution came to 0.69 W/(m K) along a, 0.83 along b and 0.75 along c.", "The heat capacity is 1.67 MJ/(m³ K). In displacements as large as classical thermal motion's, the cubic forces are 14% of the harmonic ones. The strongest bonds set that figure, which says little of a loosely held atom. Over all the modes, most of which carry little heat, the phonons' widths are on average 16.7% of their frequencies, and would be 5.4% without four-phonon scattering. Four-phonon collisions make 50% of the scattering of those that carry the heat.", "Half of the heat is carried by phonons below 63 cm⁻¹, and nine tenths below 315, in a spectrum that reaches 1028 and whose widest gap runs from 417 to 821. Half is carried by free paths of over 0.55 nm, in modes that hold 3.8% of the heat capacity. Half is carried by phonons that are faster than 1.3 km/s, and half by those that live longer than 0.48 ps. These medians follow whichever modes still carry the heat, so more scattering can raise them.", "By frequency, in steps of 50 cm⁻¹ from zero, the shares of the heat are 47, 16, 10, 7, 3, 6, 5 and 4%, with 2% above 400. By branch, counted from the lowest at each wavevector, the first 6 carry 14, 12, 4, 6, 4 and 1%, and the other 198 together 59%.", "These are the 8 modes with the largest shares of the heat on this mesh of 75 wavevectors, each with its number of equivalent wavevectors, its frequency, speed and lifetime, and their joint share: branch 2 at q = (0, 1/5, 0), ×2, 18 cm⁻¹, 2.3 km/s, 6.1 ps, 4.2%; branch 1 at q = (0, 1/5, 0), ×2, 15 cm⁻¹, 2.0 km/s, 7.1 ps, 3.7%; branch 1 at q = (1/3, 0, 0), ×2, 16 cm⁻¹, 1.8 km/s, 6.3 ps, 3.5%; branch 2 at q = (0, 1/5, 1/5), ×4, 21 cm⁻¹, 2.0 km/s, 3.3 ps, 2.9%; branch 2 at q = (0, 0, 1/5), ×2, 18 cm⁻¹, 2.4 km/s, 3.0 ps, 2.3%; branch 4 at q = (0, 1/5, 0), ×2, 30 cm⁻¹, 3.7 km/s, 1.2 ps, 2.1%; branch 4 at q = (0, 0, 1/5), ×2, 29 cm⁻¹, 3.5 km/s, 1.2 ps, 1.9%; branch 1 at q = (0, 1/5, 1/5), ×4, 20 cm⁻¹, 2.0 km/s, 1.8 ps, 1.6%. The modes nearest Γ also stand for the longer waves that the mesh misses, so their shares, and those of the lowest frequencies, depend on the mesh. The four-phonon rates are sampled at random, so the lifetime and share of a mode that is scattered mostly that way can be far off.", "It would be 29% higher without four-phonon scattering, the same with one isotope of each element, and the same by relaxation times, which treat every collision as resisting the flow. Tunnelling between modes gives 85% of it, or 0.64 W/(m K), which is left out of the shares of the heat above. In grains of 100 nm, whose walls scatter every phonon, it is 0.75 W/(m K), or 99% as much. Of the heat in those grains, tunnelling aside, half is carried below 68 cm⁻¹ and nine tenths below 317, and the lowest three branches carry 29%. With the bulk crystal's tunnelling, the conductivity within such a grain is 0.69 W/(m K) along a, 0.82 along b and 0.75 along c. Tunnelling isn't calculated again for the mean values without four-phonon scattering, with one isotope of each element and in grains, but is held at 0.64 W/(m K).", "By the fitted force constants, the lowest optical mode at Γ is 17 cm⁻¹, with 79% of its kinetic energy on O (20% on O4 and 14% on O6) and 21% on W (19% on W1); and the lowest mode of the waves that double the cell, at q = (1/2, 1/2, 0), is 9 cm⁻¹, with 49% of its kinetic energy on O (18% on O2) and 44% on W (43% on W2). Under 40 cm⁻¹ the fit can be off by tens of cm⁻¹, and can hide a weak instability.", "At 300 K its phonons are strongly damped. Heat then also shifts their frequencies, which is left out, and can change the value by a third or more. The widths and the four-phonon share may be too high, and the conductivity too low, since the crystal has stiff bonds, with phonons up to 1028 cm⁻¹, and where such bonds swing, as in a molecular ion, this method can overstate four-phonon scattering.", "In its harmonic spectrum, by frozen waves, a mode at Γ or on the zone's boundary is too soft, beside the calculation's noise, to be sure of its frequency or that it's real."]}, "run_times": {"this_property": ["Drawing of randomly displaced supercells: 9 s on 4 vCPUs (AMD EPYC).", "r²SCAN single point, 40 runs: from 20 s (204 atoms, 1 k-point) to 2.1 min (340 atoms, 2 k-points) on 16 vCPUs (AMD EPYC), summing to 41 min.", "r²SCAN DFPT permittivity and Born charges with their ground state (68 atoms, 8 k-points, further k-points of its own for the field's response): 2.1 min on 16 vCPUs (AMD EPYC).", "phono3py and FourPhonon, phonon Boltzmann transport with three-phonon scattering and randomly sampled four-phonon processes, after a fit of force constants to given forces (68 atoms, 75 three-phonon q-points): 14 min on 16 vCPUs (AMD EPYC).", "Together these used 15 vCPU-hours."]}}